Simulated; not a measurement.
{"formula": "SrGa2NpBr8", "space_group": "P2/m", "property": "band gap", "method": {"name": "HSE06, without phonons or spin–orbit coupling", "program": "dft", "known_error": "We have no test on such magnets, and in our tests on four magnetic dioxides of actinides HSE06 missed the measured gap by 0.3 eV on average."}, "notes": ["Whether the gap is direct is judged in the zone of the magnetic cell, which is twice as large as the crystal's primitive cell and folds its bands.", "Spin–orbit coupling, which is left out, splits the 5f bands of neptunium, and may change this gap markedly.", "HSE06 with spin–orbit coupling isn't set up here for magnets.", "The remaining notes are on the crystal's structure and ground state.", "A partly filled 5f shell has several states in r²SCAN, and a calculation can end in one that is up to 0.1 eV per atom above the lowest, with another gap and another ranking of the magnetic orders.", "The ground state's moments on neptunium are the spins alone, without the orbital moments that spin–orbit coupling brings. The real moments on neptunium, and their order, may be quite different, or they may vanish.", "r²SCAN puts the filled 5f levels of neptunium too high and the empty ones too low, so the real gap may be much wider than r²SCAN's, as it was by 1.5 to 2 eV in our tests of three dioxides. Spin–orbit coupling, which is left out, splits the 5f bands of neptunium, and may change the band gap markedly.", "r²SCAN+rVV10 can choose the wrong magnetic order, or give one to a crystal that really has none."], "values": {"band_gap_eV": 1.43, "gap_type": "indirect, but nearly direct", "least_direct_gap_eV": 1.45, "band_gap_with_spin_orbit_eV": null}, "structure": {"cell": {"a": 6.795, "b": 8.779, "c": 7.067, "beta": 91.7}, "sites": [["Sr", "1a", 0, 0, 0], ["Ga", "2l", 0.5, 0.2395, 0.5], ["Np", "1b", 0, 0.5, 0], ["Br", "2m", 0.2555, 0, 0.3553], ["Br", "2n", 0.2141, 0.5, 0.3297], ["Br", "4o", 0.2443, 0.2698, 0.8617]], "relaxed_in": "r²SCAN+rVV10", "starting_structure": "a calculated one from the Alexandria database"}, "ground_state": {"method": "r²SCAN+rVV10", "program": "dft", "energy_above_hull_meV_per_atom": 165, "band_gap_eV": 0.76, "magnetic_order": "antiferromagnetic"}, "run_times": {"this_property": ["HSE06 single point with band energies, 2 runs (24 atoms, 12 k-points, bands at 3 k-points, spin-polarised): 11 to 12 min each on 32 vCPUs (Intel Xeon).", "PBEsol+U single point, 2 runs (24 atoms, 4 k-points, spin-polarised): 17 s to 2.3 min each on 4 vCPUs (AMD EPYC).", "PBEsol+U search for the lowest filling of the orbitals (24 atoms, 4 k-points, spin-polarised, light settings): 4.5 min on 4 vCPUs (AMD EPYC).", "Together these used 12 vCPU-hours."]}}